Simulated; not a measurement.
{"formula": "CuScO2", "space_group": "R-3m", "property": "point defect", "of": {"defect": "interstitial Cu"}, "method": {"name": "DD-RSH-CAM supercell at one k-point, with the atoms held where r²SCAN left them after a search in PBEsol, and corrected for its size", "program": "VASP 6.6.1, with our DFT code for the band gap and the permittivities, and pydefect 0.10.1 for the correction", "known_error": "This sort of defect wasn't checked systematically, but donors' levels deeper than 0.1 eV were 0.4 eV from measured ones on average, and anion vacancies' 0.2 eV."}, "notes": ["Charges from +3 to −1 were calculated, in a supercell of 60 atoms whose images lie 9.6 Å apart. There, at one mean-value k-point, away from Γ, VASP relaxed ten defect structures with PBEsol, and then, with r²SCAN, the best at each charge that the defect held. A relaxation stops, often at its first step in the second functional, once it is predicted to gain under 4 meV more in the first or 8 meV in the second, and that gain is counted. One that runs out of steps may have up to 50 meV left. The size correction (after Kumagai and Oba) uses a static permittivity of 8.0 to 14.8 by axis.", "Where Cu has a partly filled d or f shell, its levels are less sure, since its structures and spins are r²SCAN's, and a hybrid too can misplace such a shell.", "Each charge's spin was chosen in PBEsol, at a k-point that splits degenerate levels, so a higher one may be the true one. Only its likeliest places were calculated, so a lower one may have been missed. Only the nearest neighbours are listed, so longer bonds may be left out.", "The remaining notes are on the crystal's structure and ground state.", "r²SCAN binds monovalent Cu in oxides too weakly against divalent Cu and the metal, by about 0.1 eV for each Cu atom in our test against measurement. So it makes Cu₂O unstable against CuO and Cu, though the real one is stable.", "r²SCAN puts Cu's and Ag's filled d levels too high, so such a compound's gap is typically 0.8 to 1.5 eV too narrow, and can close."], "values": {"host_band_gap_eV": 4.61, "stable_charges": [1, 0, -1], "transition_levels": [{"charges": "+1/0", "above_valence_band_eV": 3.33, "below_conduction_band_eV": 1.28}, {"charges": "0/-1", "above_valence_band_eV": 4.02, "below_conduction_band_eV": 0.58}]}, "structure": {"cell": {"a": 3.216, "c": 17.031}, "sites": [["Cu", "3a", 0, 0, 0], ["Sc", "3b", 0, 0, 0.5], ["O", "6c", 0, 0, 0.107]], "relaxed_in": "r²SCAN", "starting_structure": "a measured one from the Crystallography Open Database"}, "ground_state": {"method": "r²SCAN", "program": "our DFT code", "energy_above_hull_meV_per_atom": 12, "magnetic_order": "none"}, "notes_on_the_results": {"notes": ["VASP then ran DD-RSH-CAM on three of the defect's structures and on the perfect cell, with the atoms held. Those are the states that were stable in r²SCAN or might become so, and the hybrid hasn't tested any other charge. The valence-band top is the perfect cell's highest level, moved by r²SCAN's step from its k-point to the true top, and the gap of 4.6 eV is DD-RSH-CAM's by our DFT code. DD-RSH-CAM's share of exact exchange falls from 100% at short range to 18% at long range, which is the inverse of the crystal's electronic permittivity, and is half way between at 0.3 Å. In our tests DD-RSH-CAM gives Cu₂O its measured gap, but makes those of CuCl, CuBr and CuI 0.5 to 0.8 eV too wide.", "As the Fermi level rises through the gap, the defect's charge goes from +1 to 0, then −1. (+1/0) lies 3.33 eV above the valence-band top and 1.28 eV below the conduction-band bottom. (0/−1) lies 4.02 eV above the valence-band top and 0.58 eV below the conduction-band bottom.", "Counting from the valence-band top, the study from r²SCAN's energies, in HSE06's gap of 3.6 eV, has (+1/0) at 2.62 eV; (0/−1) at 2.93 eV. That puts (+1/0) 0.97 eV and (0/−1) 0.67 eV below HSE06's conduction-band bottom.", "At a charge of +1, it has 3 O at 2.12 Å and 3 Cu at 2.34 Å. At a charge of 0, with one unpaired electron and 57% of the atoms' spin on four Cu, it has 3 O at 2.19 to 2.29 Å and 3 Cu at 2.33 Å. At a charge of −1, it has 3 Cu at 2.31 Å, 3 O at 2.42 to 2.48 Å and 4 Sc at 2.72 to 3.16 Å."]}, "run_times": {"this_property": ["Our DFT code, r²SCAN DFPT permittivity and Born charges with their ground state (4 atoms, 338 k-points, further k-points of its own for the field's response): 11 s on 4 vCPUs (AMD EPYC).", "Our DFT code, RPA@r²SCAN dielectric matrix at one q-point with its ground state (4 atoms, 16 k-points, 456 empty bands, 150 eV screening cutoff): 5 s on 4 vCPUs (AMD EPYC).", "Our DFT code, DD-RSH-CAM single point (4 atoms, 196 k-points): 12 s on 16 vCPUs (AMD EPYC).", "Our DFT code, DD-RSH-CAM's screened stand-in single point with band energies, 2 runs (4 atoms, 196 k-points): 19 s (bands at 1 k-point) and 20 s (bands at 3 k-points) on 16 vCPUs (AMD EPYC).", "Our DFT code, r²SCAN single point (4 atoms, 196 k-points): 3 s on 4 vCPUs (AMD EPYC).", "Our DFT code, HSE06 single point with band energies, 2 runs (4 atoms, 196 k-points): 7 s (bands at 1 k-point) and 23 s (bands at 3 k-points) on 16 vCPUs (AMD EPYC).", "Our DFT code, r²SCAN single point with band energies (4 atoms, 432 k-points, bands at 4 k-points): 3 s on 4 vCPUs (AMD EPYC).", "Our DFT code, r²SCAN DFPT Γ-point phonons, permittivity and Born charges with their ground state (4 atoms, 338 k-points, further k-points of its own for the field's response): 13 s on 4 vCPUs (AMD EPYC).", "pydefect, finite-size charge corrections, 12 runs: 2 to 3 s each on 4 vCPUs, summing to 29 s.", "Its runs, timed or not, include those on the perfect crystal, and the semilocal search for the defect's structures."]}}